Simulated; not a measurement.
{"formula": "Cu2AgAu", "space_group": "Cm", "property": "orbital make-up of the electronic states", "method": {"name": "r²SCAN, with Löwdin's projections of the states", "program": "our DFT code", "known_error": "In our tests on 61 crystals, our DFT code and VASP agreed within 0.05 eV on a centre and 1 point on a share nine times in ten, but another choice of orbitals often changes a share by 10 to 60% of itself, and typically moves a centre by 0.1 eV, or by 0.3 for an early metal's d and 0.7 for a metal's p."}, "notes": ["Our DFT code projects the states on free atoms' orbitals, made orthogonal by Löwdin's method, and our own script averages over energy, so counts and shares are approximate.", "A shell's centre is the mean energy of the middle 80% of its filled states, over all its element's atoms, and its marks are the means around their 10% and 90% points. Its count includes its share of the bonds, so a formally empty shell has one too.", "Energies are from the Fermi level, and states are counted down to −12 eV. A shell may have gaps between its marks, so its centre is a mean and needn't be a level. Weight in a distant band can pull a mark far out, and the centre too.", "Densities of states are of both spins, and are converged to about 5%, except beside narrow peaks and in dips. Those at the Fermi level are averaged over about 0.1 eV, so beside a steep edge they take in its tail.", "These states are calculated without spin–orbit coupling, which would split Au 5d."], "caution": "Some of these results are doubtful; see the notes after them.", "values": {"filled_shells": {"Cu 3d": {"electrons_per_atom": 9.8, "centre_eV": -2.62, "lower_mark_eV": -4.4, "upper_mark_eV": -1.8}, "Ag 4d": {"electrons_per_atom": 9.9, "centre_eV": -5.08, "lower_mark_eV": -6.4, "upper_mark_eV": -3.1}, "Au 5d": {"electrons_per_atom": 9.7, "centre_eV": -4.86, "lower_mark_eV": -6.5, "upper_mark_eV": -2.5}}, "states_at_the_fermi_level_per_eV_per_atom": 0.29, "mean_states_per_eV_per_atom_in_ranges_from_the_fermi_level": {"−1.5 to 0 eV": 0.3, "−0.3 to 0 eV": 0.25, "0 to 0.3 eV": 0.31, "0 to 1.5 eV": 0.26}, "shares_at_the_fermi_level_percent": {"Cu 3d": 16, "Au 5d": 9, "Ag 4d": 4, "the rest": 72}, "states_at_the_fermi_level_per_eV_per_atom_of_its_element": {"Cu 3d": 0.089, "Ag 4d": 0.044, "Au 5d": 0.1}}, "structure": {"cell": {"a": 9.453, "b": 2.812, "c": 4.559, "beta": 107.63}, "sites": [["Cu", "2a", 0, 0, 0], ["Cu", "2a", 0.2821, 0, 0.7096], ["Ag", "2a", 0.5277, 0, 0.5191], ["Au", "2a", 0.7517, 0, 0.1878]], "relaxed_in": "r²SCAN", "starting_structure": "a calculated one from the Alexandria database"}, "ground_state": {"method": "r²SCAN", "program": "our DFT code", "energy_above_hull_meV_per_atom": 67, "magnetic_order": "none"}, "notes_on_the_results": {"notes": ["Within 1.5 eV of the Fermi level the density of states, per eV and atom and averaged over about 0.1 eV, is highest (0.41) at the lower end of that range. Within 1.5 eV of the Fermi level it is lowest (0.23) at the upper end of that range.", "The rest of the states lies in shells that aren't named, such as most elements' outer s, or in no orbital, as between the atoms. At the Fermi level it is so large that the named shells are a poor description. Most metals' empty p shells aren't projected on, so their neighbours' counts and shares take in part of that weight."]}, "run_times": {"this_property": ["Our DFT code, r²SCAN single point with density of states (4 atoms, 1,352 k-points, 8,640-point k-mesh for the density of states): 49 s on 16 vCPUs (AMD EPYC)."]}}